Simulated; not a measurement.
{"property": "capture of carriers at a defect's level", "host": "Hf₀.₅Zr₀.₅O₂ in hafnia's polar orthorhombic form, with Hf and Zr in alternate (001) planes", "formula": "HfZrO4", "space_group": "Pc", "defect": "Ta on a site of Hf next to a vacancy of O", "symbol": "Ta_Hf–v_O", "level": "(-2/-3)", "lies_on": "site 1 of O's 4 kinds (1 Hf and 2 Zr at a mean 2.11 Å in the crystal)", "series": ["Capture at the levels of Ta_Hf–v_O in Hf₀.₅Zr₀.₅O₂ in hafnia's polar orthorhombic form, with Hf and Zr in alternate (001) planes", "Capture at the (-2/-3) level of Ta_Hf in Hf₀.₅Zr₀.₅O₂ in hafnia's polar orthorhombic form, with Hf and Zr in alternate (001) planes, alone and with a neighbouring defect", "Capture at the (-2/-3) level of v_O in Hf₀.₅Zr₀.₅O₂ in hafnia's polar orthorhombic form, with Hf and Zr in alternate (001) planes, alone and with a neighbouring defect"], "method": "Every value is calculated by DFT, and not measured, in our plane-wave PAW DFT code. Each is under its method's name: the screened hybrid HSE06; DD-r²SCAN, which is r²SCAN with a share of 1/ε∞ = 0.205 of unscreened exact exchange; the middle-range hybrid HISS; or plain r²SCAN, whose gap is too narrow. The cell has 144 sites, on r²SCAN's lattice, with one mean-value k-point and smooth cutoffs centred on 510 eV (HSE06 and HISS) and 540 eV (DD-r²SCAN and r²SCAN). Each charge's start came from a search of many sites, shapes and spins in r²SCAN and HSE06, on an earlier build. HSE06 relaxed those starts. To find two states that a downhill path joins, one charge's structure is then given the other charge and relaxed. Each method relaxed both states at those spins, and followed each along the line through the minima, with closed shells kept unpolarised. Lower electronic states were searched for at both minima's structures, and not at the other points. The points take a looser SCF tolerance than the default, which moved a test's energy by under 0.2 meV. Where the carrier leaves its orbital on the defect, the difference of the two curves is extended as a straight line. Levels have Kumagai and Oba's correction (Phys. Rev. B 89, 195205), and count from that method's own band edges. The ions beyond the cell are added, as a second vibration that a point charge displaces, to the relaxation energies, Huang–Rhys factors, light, barriers and cross-sections. Cross-sections follow Alkauskas, Yan and Van de Walle (Phys. Rev. B 90, 075202), on each method's anharmonic curves. All take HSE06's electron–phonon coupling with the bands within 26 meV of the edge, uncorrected for the cell's charge, and a point charge's Sommerfeld factor at HSE06's harmonic mean mass. That analysis is by our own code. There is no spin–orbit coupling, dispersion term, vibrational entropy or narrowing of the gap by vibrations.", "lab_check": {"result": "This kind missed most of the marks that were set before it was compared with measurements. Only its levels passed. The figures are HSE06's, mostly for Si, Ge and GaN, and no gate oxide or silicon nitride was checked.", "levels": "Passed in HSE06 and DD-r²SCAN, and missed in the other two. 55 of 57 were found, and missed by 0.13 eV on average (10% of the gap), and by up to 0.67. DD-r²SCAN's missed by 0.13, HISS's by 0.18 and r²SCAN's by 0.28. Differences within a host missed by 0.14 eV, which is 90% of their mean size, though those over 0.2 eV had the right sign in 93% of pairs. The only three in oxides (Ga₂O₃ and ZnO) were all about 0.4 eV too shallow (34 to 71% of their depth). HSE06's gaps of GaN and AlN are 8% too narrow, and the other hybrids' 5 to 16% too wide. Oxides' gaps may be further off.", "relaxation_energies": "Missed. 20 were too large by 0.17 eV on average (53% of the measured mean), as an offset and not a factor, and the other hybrids' were larger still. In GaN about 0.07 eV of that comes from how the measured ones are defined. Changes within a host were good to 28%, and those over 0.1 eV had the right sign in 96% of pairs. Ten phonon energies were 37% too low, largely as they leave out the ions beyond the cell.", "light": "Missed. All 16 energies were too low, by 0.45 eV on average (17%; DD-r²SCAN's missed by 12% and HISS's by 11%) and by up to 1.3 in ZnO, though changes over 0.2 eV within a host all had the right sign. Ten widths in GaN were within 11% on average, but their order was unreliable.", "cross_sections": "Missed badly. 30 of 44 got a value. The 16 that release under three times their relaxation energy were off by a median factor of 10, and by up to 10⁵. The other 14 were off by a median factor of about 6,000, and by up to 10¹⁰ or more, nearly all too low, as were all 7 at attractive centres.", "barriers": "Missed. The cross-sections' own had a value for only 11, which missed by 0.02 eV on average, or as much as their size. Of the 16 classical barriers on the curves, 8 were under 0.1 eV, and the rest were 0.12 to 2.3 eV. So a high barrier or a small cross-section here doesn't show that the real capture is slow."}, "known_error": "A random sample, of 69 levels of 25 defects, was repeated in HSE06 in a cell about twice as large, at one k-point. In gaps over 2 eV the levels moved by 0.3% of the gap on average, the relaxation energies by 1.5% of their mean and the barriers by 5% of theirs. In narrower gaps those were 1.3%, 7% and 27%, the last mostly in a few cases. Cross-sections typically moved under twofold, but at worst by over 10⁵ (in Ge). By the later, fuller set of those repeats, about one in nine distances between the minima, and one in seven Huang–Rhys factors, moved by 10% or more. Searching 26 crossings in all coordinates changed their barriers by about 20% of their mean, and lowered 5 by over 0.1 eV. In a small cell, VASP's HSE06 repeated 172 sums of the two relaxation energies to 0.3% of their mean in the wider gaps, and to 0.5% in the narrower. In one more it ended in another electronic state, and was 55% higher. A barrier that rests on an extended curve is rough. Searching 61 defects again, with three times the random moves, found a lower state at 7 of their 183 stable charges (4%).", "definitions": "Q is the mass-weighted distance along the straight line from the higher charge's minimum (x = 0) to the lower's (x = 1). A charge's relaxation energy is its energy at the other's structure above its own minimum. Its phonon energy is from the cell's curvature along Q about that minimum, and its Huang–Rhys factor counts the phonons in its relaxation. A barrier on the curves is the least classical energy at which the two states meet, with the carrier at its band's edge. Tunnelling or a crossing off the line can make a real activation energy far lower, and a repulsive centre's field adds to it. Marcus's is (released − λ)²/4λ, for the mean relaxation energy λ, where the two are within twofold. A capture is inverted if it releases more than the final charge's relaxation energy. Light's energies are vertical ones, between the level and that band's edge. They're given where they lie in the gap and both charges keep the carrier on the defect, and don't show that it glows. A width is at half height, for a Gaussian. It takes one vibration along the line for all those in the cell, and so is narrower than they would give wherever soft and stiff ones both take part. A cross-section is for direct capture by many phonons alone, into one final structure, and is the coefficient over √(3kT/m), with the density-of-states mass. It leaves out capture through excited or hydrogen-like states, other vibrations, Auger capture and light, so a real one can be far larger. The carrier is taken to be in its band, though many oxides trap holes by themselves. A host's atom between the sites, with an empty site beside it, has sometimes just swung aside by about 1 Å, with its bonds whole. A small v is a vacancy.", "notes_with_values_in_HSE06_unless_they_name_another_method": ["In this host HSE06 traps a hole with no defect, about 0.35 eV from its band's edge. So a defect binds one only by as much as its level is deeper than that."], "band_gap_eV": {"HSE06": 5.62, "DD-r²SCAN": 6.33, "HISS": 6.49, "r²SCAN": 4.47}, "level_above_valence_band_eV": {"HSE06": 5.03, "DD-r²SCAN": 5.5, "HISS": 5.81, "r²SCAN": 4.22}, "distance_between_the_minima_u½Å": {"HSE06": 2.79, "DD-r²SCAN": 2.81, "HISS": 2.89, "r²SCAN": 2.72}, "longest_move_of_an_atom_Å": {"HSE06": 0.17, "DD-r²SCAN": 0.17, "HISS": 0.17, "r²SCAN": 0.16}, "part_of_each_relaxation_energy_from_ions_beyond_the_cell_eV": 0.29, "states": [{"charge": -2, "net_spin_μB": 1, "structure_in_HSE06": "One Ta lies 0.77 Å from a 7-fold site of Hf, with 5 O at 2.04 to 2.38 Å and 1 Zr at 2.83 Å. A 3-fold site of O is empty, 1.43 Å from the Ta.", "relaxation_energy_eV": {"HSE06": 0.78, "DD-r²SCAN": 0.8, "HISS": 0.85, "r²SCAN": 0.7}, "phonon_energy_meV": {"HSE06": 24, "DD-r²SCAN": 24, "HISS": 25, "r²SCAN": 22}, "Huang_Rhys_factor": {"HSE06": 24.0, "DD-r²SCAN": 25.0, "HISS": 26.0, "r²SCAN": 22.0}}, {"charge": -3, "net_spin_μB": 0, "structure_in_HSE06": "One Ta lies 0.80 Å from a 7-fold site of Hf, with 5 O at 2.07 to 2.46 Å and 1 Zr at 2.78 Å. A 3-fold site of O is empty, 1.40 Å from the Ta.", "relaxation_energy_eV": {"HSE06": 0.73, "DD-r²SCAN": 0.76, "HISS": 0.81, "r²SCAN": 0.63}, "phonon_energy_meV": {"HSE06": 23, "DD-r²SCAN": 24, "HISS": 24, "r²SCAN": 21}, "Huang_Rhys_factor": {"HSE06": 23.0, "DD-r²SCAN": 24.0, "HISS": 25.0, "r²SCAN": 20.0}}], "electron_capture": {"reaction": "Ta_Hf–v_O(-2) + e⁻ → Ta_Hf–v_O(-3)", "centre": "repulsive", "energy_released_eV": {"HSE06": 0.59, "DD-r²SCAN": 0.83, "HISS": 0.69, "r²SCAN": 0.24}, "barrier_on_the_curves_eV": {"HSE06": 0.01, "DD-r²SCAN": 0.0, "HISS": 0.01, "r²SCAN": 0.07}, "Marcus's_barrier_eV": {"HSE06": 0.01, "DD-r²SCAN": 0.0, "HISS": 0.01, "r²SCAN": 0.07}, "emitted_light_eV": {"DD-r²SCAN": 0.07}, "absorbed_light_that_frees_the_carrier_eV": {"HSE06": 1.37, "DD-r²SCAN": 1.63, "HISS": 1.54, "r²SCAN": 0.95}, "direct_multiphonon_cross_section_at_300_K_cm²": {"HSE06": 1.5e-18, "DD-r²SCAN": 1.9e-18, "HISS": 1.6e-18, "r²SCAN": 1.5e-19}, "its_range_among_the_hybrids_in_decades": 0.1, "in_HSE06": {"coupling_eV_per_u½Å": 0.013, "coupling_taken_at": "Ta_Hf–v_O(-3)", "Sommerfeld_factor_at_300_K": 0.0004, "coefficient_at_300_K_cm³_per_s": 1.3e-11, "cross_section_cm²": {"150 K": 1.6e-19, "450 K": 3.8e-18}, "its_activation_energy_near_300_K_eV": 0.07}}, "hole_capture": {"reaction": "Ta_Hf–v_O(-3) + h⁺ → Ta_Hf–v_O(-2)", "centre": "attractive", "energy_released_eV": {"HSE06": 5.03, "DD-r²SCAN": 5.5, "HISS": 5.81, "r²SCAN": 4.22}, "barrier_rests_on_an_extended_curve_in": "HSE06, DD-r²SCAN, HISS and r²SCAN", "barrier_on_the_curves_eV": {"HSE06": "over 2.5", "DD-r²SCAN": "over 2.5", "HISS": "over 2.5", "r²SCAN": "over 2.5"}, "Marcus's_barrier_eV": {"HSE06": "over 2.5", "DD-r²SCAN": "over 2.5", "HISS": "over 2.5", "r²SCAN": "over 2.5"}, "emitted_light_eV": {"HSE06": 4.25, "DD-r²SCAN": 4.7, "HISS": 4.96, "r²SCAN": 3.52}, "its_width_at_0_K_eV": {"HSE06": 0.44, "DD-r²SCAN": 0.44, "HISS": 0.45, "r²SCAN": 0.43}, "absorbed_light_that_frees_the_carrier_eV": {"DD-r²SCAN": 6.26}, "doubts_on_the_cross_section": "In HSE06 the capture releases over three times its relaxation energy, where one vibration gives far too little, and other routes usually take over. An attractive centre often captures much faster through its hydrogen-like states.", "direct_multiphonon_cross_section_at_300_K_cm²": {"HSE06": "under 1e-24", "DD-r²SCAN": "under 1e-24", "HISS": "under 1e-24", "r²SCAN": "under 1e-24"}, "in_HSE06": {"coupling_eV_per_u½Å": 0.0071, "coupling_taken_at": "Ta_Hf–v_O(-2)", "Sommerfeld_factor_at_300_K": 27.0}}, "agreement_between_methods": {"the_level_lies": {"in the gap's upper half": "HSE06, DD-r²SCAN, HISS and r²SCAN"}, "the_lower_barrier_on_the_curves_is": {"the electron's": "HSE06, DD-r²SCAN, HISS and r²SCAN"}, "the_electron's_capture_is": {"not inverted": "HSE06, HISS and r²SCAN", "inverted": "DD-r²SCAN"}, "the_hole's_capture_is": {"inverted": "HSE06, DD-r²SCAN, HISS and r²SCAN"}, "range_of_λ_among_the_hybrids_as_percent_of_its_mean": 10}, "atoms_in_HSE06": {"orbital_that_takes_the_carrier": "By Löwdin's projections at x = 0.5 and one k-point, which can make like atoms differ, it has 49% on Ta1 (mostly d), 17% on Zr1 (mostly d) and 10% on Zr2 (mostly d), and 2% on the half of the atoms that is furthest from the defect.", "bonds_and_near_distances_that_change_most_Å_from_-2_to_-3": ["Hf1–O10 2.226 → 2.424", "Zr2–Ta1 3.057 → 2.960", "O7–Hf1 2.272 → 2.370", "Zr2–O8 2.159 → 2.247", "O5–Ta1 2.380 → 2.456", "O9–Hf1 2.331 → 2.401", "Zr2–Zr1 3.528 → 3.468", "Zr3–O6 2.158 → 2.098"], "shortest_distances_between_a_vacancy's_neighbours_Å": ["Zr–Ta 2.83 → 2.78 (3.72 in the perfect crystal)", "Zr–Ta 3.06 → 2.96 (3.42 in the perfect crystal)", "Zr–Zr 3.53 → 3.47 (3.76 in the perfect crystal)"], "columns": "atom | place at x = 0, in Å from the defect's middle | move to x = 1, in Å | moments at x = 0 and 1, in μB | Bader charges likewise", "nearest_atoms": ["Ta1 | -0.26 -0.25 -0.62 | 0.04 0.03 0.02 | 0.61 0.00 | 1.28 1.04", "Zr1 | -0.43 1.82 1.31 | -0.01 -0.01 -0.02 | 0.08 0.00 | 2.18 2.10", "O1 | -1.18 0.91 -2.03 | -0.02 0.01 -0.01 | 0.02 0.00 | -1.36 -1.36", "O2 | 1.36 0.21 -1.89 | -0.06 0.02 -0.12 | 0.03 0.00 | -1.38 -1.38", "Zr2 | 2.02 -0.72 1.36 | -0.06 0.03 -0.03 | 0.08 0.00 | 2.44 2.28", "O3 | -1.65 -1.74 0.05 | 0.00 0.01 0.00 | 0.01 0.00 | -1.38 -1.39", "O4 | 0.95 -1.95 0.02 | -0.02 -0.04 -0.01 | 0.02 0.00 | -1.40 -1.40", "O5 | -2.14 0.77 0.42 | -0.06 0.03 0.02 | 0.03 0.00 | -1.40 -1.39", "O6 | 2.88 0.98 0.69 | 0.07 0.02 0.09 | 0.02 0.00 | -1.39 -1.39", "Hf1 | 2.27 1.88 -1.11 | -0.05 -0.12 0.11 | 0.01 0.00 | 2.70 2.58", "O7 | 0.75 2.94 -2.43 | -0.01 0.01 0.00 | 0.00 0.00 | -1.40 -1.40", "O8 | 3.44 -1.74 2.62 | 0.03 0.00 0.00 | 0.01 0.00 | -1.39 -1.40", "O9 | 3.66 3.31 0.09 | 0.00 0.01 0.02 | 0.00 0.00 | -1.38 -1.38", "Zr3 | 4.69 1.96 1.35 | 0.03 0.01 0.01 | 0.00 0.00 | 2.73 2.72", "O10 | 3.38 3.29 -2.43 | 0.03 0.02 -0.01 | 0.00 0.00 | -1.39 -1.40"]}, "curves_in_HSE06": {"columns": "x | Q in u½Å | the cell's energy in eV above its own minimum, of Ta_Hf–v_O(-2) | of Ta_Hf–v_O(-3). Brackets mark a point that the curve leaves out, as one charge's electrons are changing their state there or before it, and a dash one that wasn't obtained.", "points": ["-1.98 | -5.53 | 2.634 | –", "-1.51 | -4.22 | 1.431 | (2.535)", "-1.04 | -2.89 | 0.626 | (1.720)", "-0.53 | -1.47 | 0.152 | 0.997", "0.00 | 0.00 | 0.000 | 0.442", "0.25 | 0.70 | 0.032 | 0.254", "0.50 | 1.39 | 0.125 | 0.116", "0.75 | 2.09 | 0.278 | 0.030", "1.00 | 2.79 | 0.491 | 0.000", "1.55 | 4.31 | 1.175 | 0.155", "2.06 | 5.75 | 2.128 | 0.621", "2.57 | 7.15 | (3.389) | 1.417", "3.08 | 8.58 | (5.048) | 2.614"]}, "host_crystal": {"primitive_cell_Å": ["0.0000 5.0511 0.0000", "-0.0077 0.0000 5.0781", "5.2654 0.0000 -0.0080"], "supercell_matrix": [[-2, 1, -1], [1, -2, -1], [-1, -2, 1]], "nearest_image_Å": 12.5, "means_over_directions_in_r²SCAN": {"optical_permittivity": 4.88, "static_permittivity": 23.6, "mean_longitudinal_optical_phonon_meV": 83}, "masses_of_one_band_and_valley_in_HSE06": {"electron": {"density_of_states": 1.8, "harmonic_mean": 1.8}, "hole": {"density_of_states": 2.5, "harmonic_mean": 1.7}}}, "run_times": ["HSE06 relaxation and search for lower electronic states in our DFT code, 3 runs (143 atoms): 35 to 40 s each on one H100.", "HSE06 in our DFT code: both charges' relaxations, the points of both curves, and the searches for lower electronic states (143 atoms): 258 s on one H100.", "HSE06 relaxation of the perfect supercell, and band edges in the primitive cell, in our DFT code (144 atoms): 24 s on one H200.", "HSE06 electron–phonon couplings with the band edges in our DFT code (143 atoms): 147 s on one H100.", "DD-r²SCAN in our DFT code: both charges' relaxations, the points of both curves, and the searches for lower electronic states (143 atoms): 355 s on one H100.", "DD-r²SCAN relaxation of the perfect supercell, and band edges in the primitive cell, in our DFT code (144 atoms): 24 s on one H200.", "HISS in our DFT code: both charges' relaxations, the points of both curves, and the searches for lower electronic states (143 atoms): 349 s on one H100.", "HISS relaxation of the perfect supercell, and band edges in the primitive cell, in our DFT code (144 atoms): 34 s on one H200.", "r²SCAN in our DFT code: both charges' relaxations, the points of both curves, and the searches for lower electronic states (143 atoms): 1,376 s on 32 vCPUs (AMD EPYC 9755).", "r²SCAN relaxation of the perfect supercell, and band edges in the primitive cell, in our DFT code (144 atoms): 17 s on 32 vCPUs (AMD EPYC)."]}